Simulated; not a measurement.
{"formula": "Na5AuSe12", "space_group": "P2_1", "property": "orbital make-up of the electronic states", "method": {"name": "r²SCAN+rVV10, with Löwdin's projections of the states", "program": "our DFT code", "known_error": "In our tests on 61 crystals, our DFT code and VASP agreed within 0.05 eV on a centre and 1 point on a share nine times in ten, but another choice of orbitals often changes a share by 10 to 60% of itself, and typically moves a centre by 0.1 eV, or by 0.3 for an early metal's d and 0.7 for a metal's p."}, "notes": ["Our DFT code projects the states on free atoms' orbitals, made orthogonal by Löwdin's method, and our own script averages over energy, so counts and shares are approximate.", "A shell's centre is the mean energy of the middle 80% of its filled states, over all its element's atoms, and its marks are the means around their 10% and 90% points. Its count includes its share of the bonds, so a formally empty shell has one too.", "Energies are from the valence-band top, and states are counted down to −12 eV, or −17 for Se 4p. A shell may have gaps between its marks, so its centre is a mean and needn't be a level. Weight in a distant band can pull a mark far out, and the centre too.", "The shares of the highest filled and the lowest empty state are means over any states that are degenerate with them. Those within 0.3 eV can differ, since a flatter band nearby can outweigh that state.", "The rest of the states lies in shells that aren't named, such as most elements' outer s, or in no orbital, as between the atoms. Most metals' empty p shells aren't projected on, so their neighbours' counts and shares take in part of that weight.", "These states are calculated without spin–orbit coupling, which would split Au 5d and Se 4p."], "caution": "The crystal's structure or ground state is in some doubt; see the notes after the results.", "values": {"filled_shells": {"Au 5d": {"electrons_per_atom": 9.4, "centre_eV": -4.53, "lower_mark_eV": -5.9, "upper_mark_eV": -2.6}, "Se 4p": {"electrons_per_atom": 4.4, "centre_eV": -2.71, "lower_mark_eV": -6.1, "upper_mark_eV": -0.6}}, "shares_within_0.3_eV_of_the_valence_band_top_percent": {"Se 4p": 95, "Au 5d": 1, "the rest": 4}, "shares_within_0.3_eV_of_the_conduction_band_bottom_percent": {"Se 4p": 79, "Au 5d": 13, "the rest": 8}, "shares_of_the_highest_filled_state_percent": {"Se 4p": 96, "the rest": 4}, "shares_of_the_lowest_empty_state_percent": {"Se 4p": 76, "Au 5d": 13, "the rest": 11}}, "structure": {"cell": {"a": 7.142, "b": 16.556, "c": 8.281, "beta": 107.22}, "sites": [["Na", "2a", 0.1224, 0, 0.0967], ["Na", "2a", 0.23, 0.1955, 0.0148], ["Na", "2a", 0.208, 0.7749, 0.3477], ["Na", "2a", 0.2852, 0.5548, 0.5776], ["Na", "2a", 0.3408, 0.3722, 0.2902], ["Au", "2a", 0.2114, 0.7847, 0.8427], ["Se", "2a", 0.003, 0.849, 0.573], ["Se", "2a", 0.0377, 0.6514, 0.7547], ["Se", "2a", 0.0464, 0.5919, 0.227], ["Se", "2a", 0.0933, 0.3553, 0.9405], ["Se", "2a", 0.1516, 0.9759, 0.5502], ["Se", "2a", 0.2323, 0.1793, 0.4845], ["Se", "2a", 0.3152, 0.5872, 0.1163], ["Se", "2a", 0.3548, 0.3891, 0.8313], ["Se", "2a", 0.3915, 0.943, 0.415], ["Se", "2a", 0.3896, 0.9167, 0.9182], ["Se", "2a", 0.4245, 0.7221, 0.1118], ["Se", "2a", 0.4856, 0.2028, 0.36]], "relaxed_in": "r²SCAN+rVV10", "starting_structure": "a measured one from the Crystallography Open Database"}, "ground_state": {"method": "r²SCAN+rVV10", "program": "our DFT code", "energy_above_hull_meV_per_atom": 0, "magnetic_order": "none"}, "notes_on_the_results": {"notes": ["The remaining notes are on the crystal's structure and ground state.", "At its size, the gap in r²SCAN+rVV10 is typically 20 to 40% too narrow, by our tests, and can be under half the real one."]}, "run_times": {"this_property": ["Our DFT code, r²SCAN+rVV10 single point with density of states (36 atoms, 48 k-points, 224-point k-mesh for the density of states): 15 min on 16 vCPUs (Intel Xeon)."]}}